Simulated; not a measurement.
{"formula": "In3TeSe3", "space_group": "R-3", "property": "optical response and colour of a metal", "method": {"name": "r²SCAN+rVV10", "program": "dft", "known_error": "In our tests on 21 metals, its reflectance near 633 nm missed the measured one by 4 percentage points in the median, but by 19 to 28 in copper, TiN and AuAl₂, and in an earlier test by 38 in VN."}, "notes": ["The spectrum is that of independent particles, without local fields or spin–orbit coupling. The free electrons' damping isn't calculated, but taken as 0.1 eV. The transitions between bands are smeared by 0.1 eV, and their lifetimes, which would smooth peaks and dips, are left out.", "A reflectance is a flat surface's at normal incidence, and the colour is that of its mirror reflection in daylight. They and ε are means over polarisations. The film is free-standing and has that mean ε, and the sunlight is AM1.5G. The sphere is far smaller than the wavelength, and a value for a range is a mean over photon energy. The dip is the lowest clear local minimum from 390 to 750 nm, and its place is only rough.", "Local fields would change ε most for light polarised perpendicular to its layers."], "caution": "Some of these results are doubtful; see the notes after them.", "structure": {"cell": {"a": 6.995, "c": 29.294}, "sites": [["In", "18f", 0.0003, 0.3521, 0.4285], ["Te", "6c", 0, 0, 0.1668], ["Se", "18f", 0.0008, 0.3174, 0.6149]], "relaxed_in": "r²SCAN+rVV10", "starting_structure": "a calculated one from the Alexandria database"}, "values": {"unscreened_plasma_energy_of_free_electrons_eV": null, "polarisation_of_plasmon_and_onset": "none, as they are those of the mean ε", "lowest_plasmon_eV": null, "interband_onset_eV": null, "reflectance_percent": {"450 nm": 34, "550 nm": 31, "633 nm": 28, "650 nm": 28}, "permittivity_at_633_nm": {"ε1": 7.9, "ε2": 6.5}, "dip_in_reflectance": {"wavelength_nm": 660, "reflectance_percent": 28}, "interband_ε2": {"0.5 eV": 27, "0.75 eV": 24, "1 eV": 9.4, "1.25 eV": 4.3, "1.5 eV": 5.7, "2 eV": 6.5, "3 eV": 8.6, "5 eV": 7.1}, "colour_CIELAB": {"L*": 63, "a*": -2, "b*": -3, "C*": 4}, "sunlight_absorbed_by_an_opaque_piece_percent": 65, "daylight_through_a_10_nm_film_percent": 48, "width_of_hyperbolic_range_eV": 0.0, "absorption_of_a_small_sphere_in_water_um2_per_um3": {"400 to 700 nm": 10, "700 to 1350 nm": 8.2}, "mean_interband_ε2_from_800_to_2500_nm": 13}, "ground_state": {"method": "r²SCAN+rVV10", "program": "dft", "energy_above_hull_meV_per_atom": 109, "magnetic_order": "none"}, "notes_on_the_results": {"notes": ["In this method it is a semimetal, whose few free carriers depend on how the Fermi level is smeared. Their plasma energy comes out about 1.2 eV (1.3 across c and 1.1 along c), which is too rough to count as a value, and the plasmon gets none either.", "Up to 8 eV, the mean ε₂ of the transitions between bands has local peaks of 27 at 0.5 eV and 10 at 4.1 eV. It is already over 1 at 0.3 eV, the lowest energy that is looked at, so no onset is given.", "At 633 nm, by axis, ε is 6.1 + 3.7i across c and 11 + 12i along c. Depending on the polarisation, it reflects 23% across c and 40% along c, a contrast of 18 points by the unrounded values.", "Between 0.5 and 5 eV, a small sphere of it in water absorbs with its most prominent peak at 1.16 eV, where its cross-section for each volume is 12 μm² per μm³ and ε is −1.3 + 6.5i for the polarisation that absorbs most. By 5 eV that cross-section has risen further, to 48. The sphere's plasmon needs ε₁ near −3.5 and a small ε₂.", "From 0.78 eV to 1.20 eV, ε₁ is negative for one polarisation and positive for another, and that is the widest of several such stretches. But to count as hyperbolic it has to be larger in size than ε₂ in both, and no such range is 0.05 eV wide. Within that stretch it comes nearest at 1.04 eV, where ε is −6.1 + 10i across c and 8.3 + 2.0i along c."]}, "run_times": {"this_property": ["r²SCAN+rVV10 single point with independent-particle optics (14 atoms, 196 k-points, 112 empty bands): 24 min on 16 vCPUs (AMD EPYC)."]}}